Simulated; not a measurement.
{"formula": "C16H13BN2", "space_group": "P2_1", "property": "Bader charges", "method": {"name": "r²SCAN+rVV10, with Bader's analysis of the density", "program": "our DFT code", "known_error": "In our tests on over 100 crystals, our DFT code's and VASP's mean charges of an element differed by 0.01 e in the median, and by about 0.3 e at most, in perchlorates, where our DFT code's match a calculation with all the electrons."}, "notes": ["Sites are numbered by element in the order of the structure's list, and are given only where an element's atoms differ by 0.05 e or more.", "A Bader charge is not an oxidation state: in a salt it's usually smaller, and in an alloy it also counts how the atoms share the space.", "Our own script averages the atoms' charges, and gives any maximum of the density on a bond between two like atoms of a non-metal or metalloid to those atoms.", "The remaining notes are on the crystal's structure and ground state.", "In a crystal of molecules, the gap in r²SCAN+rVV10 was typically 35 to 45% narrower than by G₀W₀ in our tests."], "values": {"mean_charges_e": {"C": -0.02, "H": 0.1, "B": 2.2, "N": -1.59}, "charges_of_unlike_sites_e": {"C1": -0.04, "C2": -0.06, "C3": -0.07, "C4": -0.07, "C5": -0.06, "C6": -0.66, "C7": -0.04, "C8": -0.03, "C9": -0.04, "C10": -0.01, "C11": -0.02, "C12": -0.03, "C13": -0.01, "C14": 0.4, "C15": 0.4, "C16": -0.02, "H1": 0.05, "H2": 0.05, "H3": 0.03, "H4": 0.05, "H5": 0.05, "H6": 0.06, "H7": 0.03, "H8": 0.04, "H9": 0.42, "H10": 0.04, "H11": 0.05, "H12": 0.04, "H13": 0.41}, "mean_basin_volumes_Å3": {"C": 10.9, "H": 6.3, "B": 2.4, "N": 16.5}}, "structure": {"cell": {"a": 10.722, "b": 5.34, "c": 11.352, "beta": 115.92}, "sites": [["C", "2a", 0.0048, -0.0104, 0.2626], ["C", "2a", 0.0544, 0.3996, 0.4267], ["C", "2a", 0.0734, 0.8739, 0.6814], ["C", "2a", 0.0984, 0.6684, 0.7642], ["C", "2a", 0.1324, 0.0174, 0.3704], ["C", "2a", 0.1605, 0.2233, 0.4548], ["C", "2a", 0.1822, 0.7147, 0.1019], ["C", "2a", 0.2055, 0.525, 0.191], ["C", "2a", 0.274, 0.0697, 0.0222], ["C", "2a", 0.2917, 0.8752, 0.1127], ["C", "2a", 0.3373, 0.4858, 0.2941], ["C", "2a", 0.3835, 0.2204, 0.0362], ["C", "2a", 0.4258, 0.8387, 0.2184], ["C", "2a", 0.4468, 0.6394, 0.3082], ["C", "2a", 0.4632, 0.5, 0.7684], ["C", "2a", 0.485, 0.6885, 0.8591], ["H", "2a", 0.0127, 0.3302, 0.8014], ["H", "2a", 0.0707, 0.5629, 0.4886], ["H", "2a", 0.0801, 0.743, 0.0218], ["H", "2a", 0.1219, 0.4004, 0.1822], ["H", "2a", 0.1524, 1.0165, 0.702], ["H", "2a", 0.1964, 0.6499, 0.8506], ["H", "2a", 0.172, 0.0987, 0.9425], ["H", "2a", 0.2106, 0.8748, 0.3866], ["H", "2a", 0.2591, 0.5788, 0.6585], ["H", "2a", 0.3553, 0.3303, 0.3608], ["H", "2a", 0.3695, 0.3697, 0.9669], ["H", "2a", 0.4011, 0.814, 0.8485], ["H", "2a", 0.411, 0.9544, 0.5337], ["B", "2a", 0.3062, 0.2615, 0.5717], ["N", "2a", 0.3348, 0.4612, 0.6629], ["N", "2a", 0.4207, 0.1028, 0.5923]], "relaxed_in": "r²SCAN+rVV10", "starting_structure": "a measured one from the Crystallography Open Database"}, "ground_state": {"method": "r²SCAN+rVV10", "program": "our DFT code", "energy_above_hull_meV_per_atom": 155, "magnetic_order": "none"}, "notes_on_the_results": {"notes": ["The remaining notes are on the crystal's structure and ground state.", "Its volume ends 6% smaller than in the measured structure from which it began. The calculation leaves out thermal and zero-point expansion."]}, "run_times": {"this_property": ["Our DFT code, r²SCAN+rVV10 single point with Bader charges (64 atoms, 64 k-points): 38 s on 16 vCPUs (AMD EPYC)."]}}